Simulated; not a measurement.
{"material": "amorphous SiO₂/largely crystalline HfO₂ with an oxide layer of 50% Ag and 50% Ba", "family": "dipole layers between amorphous silica and largely crystalline hafnia", "design": {"dopant": "Ag", "codopant": "Ba", "share": 50}, "added_cations_1e14_per_cm2": {"Ag": 3.63, "Ba": 3.63}, "method": "Learned potentials made this structure. NEP89 quenched the two films, and PET-MAD relaxed them, and then, with every mass set to 25 u, melted the middle of the stack at 5000 K, held it at 3200 K for 4.5 ps, cooled it to 1400 K in 9 ps and then to 100 K, and relaxed it. r²SCAN at 500 eV (PAW, Γ point, dipole correction) then relaxed it for up to 12 steps, towards 0.12 eV/Å. Atoms tagged 0 stayed where the potentials put them, and those tagged 2 moved as one body. The undoped stacks' and crystalline oxides' values were calculated beforehand in the DFT code, with the same PAW files. A threshold shift is the vacuum step of a blank, which is the same stack with a layer of HfO₂, less this stack's.", "check_against_measurements": "This method missed its check: for six elements, differences between mean shifts were 0.32 V off, where 0.25 was allowed and predicting no change gives 0.44. That supports a large change's direction, and not its size. The other quantities are unchecked. No measured shift was compared for Ag. No measured shift was compared for Ba.", "limits": "There is no silicon channel, gate metal or fixed charge, and the layer was put at the interface by hand. The potentials have no explicit long-range electrostatics. PET-MAD's energies favour large dipoles more than r²SCAN's do, so it probably exaggerates differences between layers. The slab's free faces can set its gap. The melt's height is fixed by an assumed volume for each oxide, which the added thickness mostly repeats.", "note": "This is one small glass. Its step scatters from glass to glass by 0.6 to 1.2 V, depending on the layer, so only the mean of many is a prediction. A state's shares are as the DFT code divides it among the atoms, and another division would give other shares.", "zero_of_the_shifts": "The blank only adds HfO₂ to HfO₂, which should shift nothing, yet its vacuum step lies 0.26 ± 0.05 V from that of the stack with no layer, for an unknown cause. So the zero of these shifts is unsure by about that much, and those from the blank were mostly more negative than the measured ones.", "threshold_shift_of_all_cells_V": {"mean": -1.157, "standard_error": 0.089, "cells": 121, "mean_from_the_stack_with_no_layer": -0.899}, "r2SCAN": {"vacuum_step_hafnia_less_silica_eV": 1.099, "slab_gap_eV": 2.491, "highest_filled_state_shares": {"O": 0.93, "Si": 0.0, "Hf": 0.05, "Ba": 0.0, "Ag": 0.02}, "lowest_empty_state_shares": {"O": 0.6, "Si": 0.24, "Hf": 0.0, "Ba": 0.05, "Ag": 0.1}, "threshold_shift_V": -3.043, "largest_force_left_eV_per_angstrom": 0.041, "dopants": {"Ag": {"effective_coordination_number": 2.46, "oxygen_bond_angstrom": 2.207, "share_of_its_oxygens_on_Si": 0.38, "share_of_its_oxygens_on_Hf": 0.75}, "Ba": {"effective_coordination_number": 4.9, "oxygen_bond_angstrom": 2.628, "share_of_its_oxygens_on_Si": 0.22, "share_of_its_oxygens_on_Hf": 0.83}}, "Si_O_Si_bridges": 45, "oxygens_on_one_Si": 6, "O_O_bonds": 0}, "structure_from_the_learned_potentials": {"cell_angstrom": [10.5, 10.5, 29.0], "elements": "O O O O O Si Si O Si Si Si Si O O O O O O Si O O O Si O Si Si O Si Si O O O O O O Si O O O O Si O O O O Si Si Si O O O Si Si Si O O O O O O O Si O O O Si O O Si Si O O Hf Hf O Hf Hf O Hf O O O O O Hf O O O O Hf O O Hf Hf Hf Hf Hf O Hf O O Hf Hf O O O O O O O O Hf O O Hf O Hf O O O O O Hf O O Hf O O O O O Hf O O O O Hf O Hf O O O Hf O O Ba Ba Ag Ba O O Ba O O Ag Ag O Ag", "tags": "11100010101011010011110001001100010111001110101101010011110111000111000021212112221112111112212111112221211122222222222121111112212221112112122211111111111111", "positions_angstrom": [[8.328, 0.225, 10.372], [2.402, 5.54, 10.445], [0.27, 6.41, 19.413], [3.056, 2.138, 5.191], [9.836, 2.84, 7.484], [6.588, 8.017, 8.441], [1.174, 4.815, 9.703], [6.633, 6.939, 7.237], [3.375, 0.681, 11.177], [5.746, 5.693, 6.749], [6.541, 3.734, 10.812], [9.728, 3.36, 5.93], [2.355, 1.985, 11.651], [5.401, 1.726, 13.925], [7.892, 8.933, 8.286], [2.284, 10.01, 10.957], [4.562, 0.267, 6.359], [6.863, 2.815, 7.424], [9.211, 3.953, 11.503], [6.789, 2.406, 11.718], [7.36, 0.258, 12.739], [6.68, 7.284, 9.9], [1.737, 2.535, 6.025], [1.404, 1.349, 7.101], [3.181, 6.99, 6.604], [3.004, 6.884, 9.818], [0.522, 5.616, 8.433], [4.098, 9.515, 7.225], [1.716, 9.35, 9.561], [6.17, 7.479, 12.466], [2.936, 9.624, 8.377], [5.341, 8.984, 8.114], [10.031, 4.957, 6.055], [0.67, 1.467, 9.581], [1.696, 6.51, 6.203], [2.082, 2.172, 9.994], [4.734, 0.308, 11.886], [5.445, 9.522, 14.009], [3.284, 7.019, 8.239], [5.412, 4.876, 8.11], [5.754, 0.366, 13.194], [3.455, 1.351, 9.68], [8.936, 4.945, 12.706], [1.871, 3.975, 6.794], [5.85, 5.107, 11.346], [6.883, 3.196, 5.829], [5.739, 6.72, 11.108], [4.936, 2.432, 15.352], [3.531, 8.483, 6.102], [3.416, 3.074, 15.123], [0.426, 2.668, 5.069], [5.632, 7.902, 14.009], [5.512, 3.273, 8.224], [0.095, 1.511, 8.057], [8.049, 4.106, 10.332], [0.113, 4.318, 10.78], [4.272, 7.229, 10.723], [2.028, 3.534, 9.216], [6.562, 4.777, 5.7], [9.264, 2.294, 11.869], [0.015, 9.347, 9.527], [9.0, 9.88, 9.099], [9.449, 0.382, 7.959], [4.343, 6.039, 6.024], [8.344, 2.953, 5.222], [7.989, 1.277, 11.613], [5.547, 3.009, 9.776], [4.254, 7.236, 14.438], [0.892, 5.282, 6.895], [4.426, 1.811, 5.982], [4.299, 2.592, 7.405], [5.72, 2.302, 5.134], [7.424, 1.759, 23.501], [0.408, 3.036, 19.847], [2.171, 0.616, 23.92], [0.362, 8.501, 19.512], [3.923, 1.766, 23.5], [6.453, 8.381, 17.925], [8.083, 8.214, 16.474], [2.168, 5.869, 23.928], [0.42, 3.019, 21.922], [9.171, 8.309, 23.869], [7.931, 3.881, 18.081], [9.65, 8.412, 15.188], [3.839, 3.0, 19.75], [5.675, 0.616, 23.923], [3.352, 3.978, 18.032], [2.005, 5.639, 16.548], [2.014, 1.808, 19.884], [7.625, 2.78, 19.702], [5.715, 3.757, 20.079], [0.418, 5.545, 22.113], [3.918, 7.019, 23.498], [2.442, 0.404, 18.494], [9.171, 9.677, 22.391], [2.116, 5.709, 18.652], [7.494, 8.332, 19.725], [4.003, 6.38, 19.349], [9.063, 5.618, 18.592], [9.149, 9.371, 20.341], [9.168, 5.867, 23.931], [0.42, 1.762, 23.501], [5.672, 9.68, 22.395], [3.935, 9.493, 17.965], [5.67, 5.872, 23.927], [2.238, 9.492, 20.268], [1.746, 7.825, 10.031], [2.165, 4.376, 20.312], [7.423, 0.294, 22.103], [5.67, 3.058, 23.875], [9.171, 3.054, 23.883], [2.17, 9.683, 22.392], [2.167, 8.31, 23.864], [0.42, 8.271, 21.911], [7.421, 7.016, 23.5], [0.42, 0.298, 22.105], [9.17, 4.426, 22.408], [7.43, 3.017, 21.922], [5.667, 8.312, 23.87], [5.665, 9.244, 20.225], [3.921, 8.271, 21.912], [1.791, 1.633, 17.097], [1.832, 3.496, 16.44], [2.113, 7.738, 18.495], [0.5, 4.111, 18.099], [5.819, 0.025, 17.734], [0.262, 3.164, 15.256], [7.425, 8.266, 21.913], [3.92, 5.544, 22.115], [5.901, 3.679, 15.628], [3.924, 0.297, 22.107], [5.67, 4.432, 22.405], [2.172, 3.057, 23.875], [7.523, 6.382, 19.571], [9.13, 8.059, 18.26], [9.202, 4.261, 20.311], [0.419, 7.018, 23.497], [4.335, 1.276, 18.967], [3.862, 8.301, 19.693], [9.169, 0.611, 23.921], [7.45, 10.151, 16.433], [7.422, 5.543, 22.114], [2.168, 4.43, 22.404], [3.922, 3.019, 21.918], [0.66, 9.971, 18.204], [8.935, 7.669, 12.981], [8.348, 4.146, 15.156], [1.227, 2.595, 13.466], [5.736, 5.408, 17.696], [7.033, 1.108, 18.817], [8.4, 6.107, 16.721], [9.563, 0.982, 17.049], [4.975, 1.215, 16.381], [6.941, 7.5, 14.854], [3.918, 5.16, 14.623], [0.618, 7.083, 15.902], [9.468, 1.802, 19.482], [3.334, 7.984, 16.358]]}, "structure_after_r2SCAN": {"cell_angstrom": [10.5, 10.5, 29.0], "elements": "O O O O O Si Si O Si Si Si Si O O O O O O Si O O O Si O Si Si O Si Si O O O O O O Si O O O O Si O O O O Si Si Si O O O Si Si Si O O O O O O O Si O O O Si O O Si Si O O Hf Hf O Hf Hf O Hf O O O O O Hf O O O O Hf O O Hf Hf Hf Hf Hf O Hf O O Hf Hf O O O O O O O O Hf O O Hf O Hf O O O O O Hf O O Hf O O O O O Hf O O O O Hf O Hf O O O Hf O O Ba Ba Ag Ba O O Ba O O Ag Ag O Ag", "tags": "11100010101011010011110001001100010111001110101101010011110111000111000021212112221112111112212111112221211122222222222121111112212221112112122211111111111111", "positions_angstrom": [[8.337, 0.16, 10.338], [2.38, 5.526, 10.447], [0.548, 5.943, 19.552], [3.056, 2.138, 5.191], [9.836, 2.84, 7.484], [6.588, 8.017, 8.441], [1.18, 4.77, 9.697], [6.633, 6.939, 7.237], [3.419, 0.642, 11.2], [5.746, 5.693, 6.749], [6.596, 3.63, 10.827], [9.728, 3.36, 5.93], [2.426, 1.97, 11.656], [5.517, 1.452, 14.008], [7.892, 8.933, 8.286], [2.274, 10.023, 10.953], [4.562, 0.267, 6.359], [6.863, 2.815, 7.424], [9.277, 3.78, 11.546], [6.806, 2.29, 11.72], [7.389, 0.087, 12.692], [6.686, 7.243, 9.868], [1.737, 2.535, 6.025], [1.404, 1.349, 7.101], [3.181, 6.99, 6.604], [3.04, 6.851, 9.838], [0.522, 5.616, 8.433], [4.098, 9.515, 7.225], [1.737, 9.336, 9.566], [6.337, 7.293, 12.472], [2.936, 9.624, 8.377], [5.341, 8.984, 8.114], [10.031, 4.957, 6.055], [0.709, 1.475, 9.566], [1.696, 6.51, 6.203], [2.137, 2.155, 10.0], [4.735, 0.173, 11.931], [5.549, 9.243, 13.986], [3.284, 7.019, 8.239], [5.412, 4.876, 8.11], [5.808, 0.118, 13.226], [3.51, 1.319, 9.697], [9.054, 4.691, 12.812], [1.871, 3.975, 6.794], [5.895, 5.015, 11.292], [6.883, 3.196, 5.829], [5.812, 6.636, 11.11], [5.167, 2.054, 15.518], [3.531, 8.483, 6.102], [3.654, 2.7, 15.324], [0.426, 2.668, 5.069], [5.837, 7.633, 14.057], [5.512, 3.273, 8.224], [0.095, 1.511, 8.057], [8.113, 3.992, 10.38], [0.137, 4.2, 10.751], [4.325, 7.136, 10.738], [2.09, 3.518, 9.207], [6.562, 4.777, 5.7], [9.302, 2.125, 11.86], [0.057, 9.325, 9.455], [9.022, 9.85, 9.084], [9.449, 0.382, 7.959], [4.343, 6.039, 6.024], [8.344, 2.953, 5.222], [7.996, 1.154, 11.619], [5.6, 2.95, 9.756], [4.492, 6.895, 14.476], [0.892, 5.282, 6.895], [4.426, 1.811, 5.982], [4.299, 2.592, 7.405], [5.72, 2.302, 5.134], [7.731, 1.259, 23.684], [0.711, 2.555, 20.048], [2.478, 0.115, 24.103], [0.662, 8.025, 19.691], [4.23, 1.265, 23.683], [6.733, 7.928, 18.09], [8.306, 7.752, 16.66], [2.475, 5.369, 24.111], [0.727, 2.518, 22.104], [9.478, 7.808, 24.052], [8.255, 3.377, 18.248], [9.913, 7.904, 15.382], [4.133, 2.51, 19.936], [5.982, 0.115, 24.106], [3.632, 3.498, 18.217], [2.32, 5.192, 16.731], [2.314, 1.323, 20.049], [7.931, 2.29, 19.893], [6.019, 3.255, 20.236], [0.725, 5.044, 22.296], [4.226, 6.519, 23.681], [2.731, -0.076, 18.664], [9.478, 9.176, 22.574], [2.417, 5.243, 18.844], [7.792, 7.87, 19.912], [4.288, 5.905, 19.561], [9.341, 5.132, 18.764], [9.452, 8.886, 20.512], [9.476, 5.367, 24.114], [0.727, 1.262, 23.684], [5.979, 9.18, 22.578], [4.236, 9.023, 18.136], [5.978, 5.371, 24.11], [2.538, 9.02, 20.442], [1.81, 7.824, 10.062], [2.452, 3.892, 20.487], [7.73, -0.206, 22.286], [5.977, 2.557, 24.058], [9.479, 2.553, 24.066], [2.477, 9.182, 22.574], [2.474, 7.81, 24.047], [0.727, 7.77, 22.094], [7.728, 6.516, 23.683], [0.727, -0.203, 22.288], [9.477, 3.926, 22.591], [7.737, 2.516, 22.105], [5.974, 7.811, 24.053], [5.965, 8.766, 20.398], [4.228, 7.771, 22.094], [2.075, 1.15, 17.249], [2.089, 3.029, 16.664], [2.423, 7.264, 18.682], [0.782, 3.628, 18.276], [6.094, -0.413, 17.881], [0.533, 2.766, 15.413], [7.732, 7.766, 22.096], [4.227, 5.043, 22.298], [6.159, 3.28, 15.793], [4.231, -0.203, 22.29], [5.978, 3.931, 22.588], [2.48, 2.556, 24.058], [7.83, 5.92, 19.749], [9.41, 7.617, 18.397], [9.5, 3.793, 20.473], [0.726, 6.518, 23.68], [4.638, 0.819, 19.094], [4.161, 7.829, 19.893], [9.476, 0.11, 24.104], [7.714, 9.7, 16.561], [7.73, 5.043, 22.297], [2.475, 3.929, 22.587], [4.23, 2.519, 22.101], [0.958, 9.494, 18.383], [9.19, 7.324, 13.2], [8.616, 3.724, 15.335], [1.446, 2.414, 13.583], [6.02, 4.905, 17.946], [7.344, 0.633, 18.957], [8.546, 5.65, 16.895], [9.811, 0.501, 17.287], [5.278, 0.783, 16.48], [7.168, 7.271, 14.882], [4.18, 4.82, 14.851], [0.912, 6.614, 16.083], [9.763, 1.319, 19.713], [3.643, 7.56, 16.503]]}, "run_times": ["melt and quench of 2 cells with the learned potential PET-MAD, 64 runs (158 atoms): 1,926 to 5,491 s each on 4 vCPUs (AMD EPYC, Intel Xeon).", "r²SCAN relaxation, 122 runs (158 atoms): 113 to 1,238 s each on 16 vCPUs (AMD EPYC, Intel Xeon).", "HSE06 single point, 3 runs (158 atoms): 436 to 869 s each on 16 vCPUs (AMD EPYC, Intel Xeon)."]}